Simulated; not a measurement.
{"step": "SiHBr* → SiH* + Br*", "face": "Mo₅Si₃(110)", "about": "Part of a network of reactions for the thermal atomic layer deposition of Mo5Si3 on itself. The slab was cut from the crystal at rev-vdW-DF2's lattice (a = 9.661, c = 4.905 Å), and is 6.8 Å thick, with its lowest 39% of atoms held and Si outermost. In rev-vdW-DF2 it had the lowest surface energy of 18 endings of 3 low-index faces that aren't polar, each in its smallest cell, at chemical potentials midway between those of the film's equilibria with its two neighbouring solids. In rev-vdW-DF2's tests of this slab with Cl, CO and an adatom, a finer k-mesh than the energies' moved an energy of adsorption by up to 0.01 eV (0.7%), a wider cell (where the site was the same) by 0.010 eV (0.5%), and more held layers by 0.11 eV (5.8%), where the percentages are of those energies' mean size.", "method": "Plane-wave PAW DFT in our DFT code. rev-vdW-DF2 made the structures and vibrations, from starts that learned potentials proposed, and r²SCAN+rVV10, optB88-vdW and RPBE are single points on those structures. optB88-vdW is close kin to rev-vdW-DF2, so their agreement shows little, and RPBE has no dispersion, so it binds large fragments too weakly. A star marks what is adsorbed. Each fragment is alone in its cell on a clean face, where a film that grows is crowded and rough. Energies are electronic, with no zero-point energy unless they say so. The slab is Mo30Si24, with its lowest 21 atoms held, in a cell of 1.01 nm² by 22.5 Å, with a dipole correction. Its k-mesh is 2×2 shifted for structures and 3×3 for energies, which are extrapolated from a Gaussian smearing of 0.2 eV. Each energy had a search for lower electronic states. rev-vdW-DF2's also tested for a magnet, and the other methods have spin only where it found one. Wavenumbers are with the slab held still, so by the reduced mass the stretch of a bond to one of its atoms is too low, by up to about half where that atom is much the lighter. Reactants and products are each at their lowest found, and apart, from runs that aren't among those timed here. Atoms count as bonded within 1.22 times the sum of their covalent radii plus 0.1 Å, and hollows of different stacking aren't told apart.", "search": "The learned potential PET-MAD began 18 scans and 40 guesses with the bonds half made, and refined the lowest, which it also tried at 24 other places. Another learned potential climbed from 32 copies of the lowest tops. DFT tried 2 of the lowest paths, and a lower one may exist. Moves between sites and conformers are taken to be faster than the step. One calculator jumped between all these structures, which is the likely cause of any warning on its trajectory's energy.", "known_errors": ["Against 15 barriers of small molecules on Ru, Rh, Ir and NiAl, derived from measurements (three are those of functionals that match molecular beams, one of them RPBE), the mean absolute error was 0.41 eV (46% of the mean size) in rev-vdW-DF2, 0.50 (55%) in r²SCAN+rVV10, 0.35 (39%) in optB88-vdW and 0.16 (18%) in RPBE. On average rev-vdW-DF2 put the 7 from the gas 0.56 eV (77%) too low, the 5 splittings on the surface 0.29 eV (31%) too low and the 3 recombinations 0.28 eV (22%) too high. In rev-vdW-DF2, 29 differences between them of over 0.2 eV (0.87 on average) were 58% off, and 86% had the right sign. So rev-vdW-DF2 missed our pass mark (0.2 eV and 25%, with differences under 50% off and 85% right in sign). RPBE met it. Trends between faces are barely tested. No measured case had a halogen, a precursor or a large ligand, or was on Mo or a silicide.", "A random 162 steps were searched again on PET-MAD alone, about three times as hard and from another seed. In rev-vdW-DF2 its top was over 0.1 eV lower (about 14% of a typical barrier) in 24, and that much higher in 11. Only 10 of the lower ones were converged saddles that lead to the products, and those were at most 0.5 eV lower.", "As a test of the program alone, VASP made r²SCAN+rVV10 single points on the same structures for 1099 steps of smaller fragments without spin. Its barriers differed from our DFT code's by a mean 0.004 eV (0.6% of their mean size), and by at most 0.03."], "outcome": "The top is a saddle that was converged on DFT's forces, with a negative curvature along its mode. DFT relaxations from its two sides gave the structures before and after it. Those could stop at 0.05 eV/Å, so either may be a shelf and no true minimum.", "top_above_the_reactants_eV": {"rev-vdW-DF2": 0.52, "r²SCAN+rVV10": 0.58, "optB88-vdW": 0.55, "RPBE": 0.66, "range": "0.14 eV, 24% of their mean size (0.06 eV without RPBE)"}, "reaction_energy_eV": {"rev-vdW-DF2": -0.49, "r²SCAN+rVV10": -0.55, "optB88-vdW": -0.45, "RPBE": -0.31, "range": "0.24 eV, 53% of their mean size (0.10 eV without RPBE)", "signs": "agree"}, "rates": {"about": "By transition-state theory, at kT/h over the highest in free energy of the top and the two sides, with no tunnelling, diffusion or count of equivalent paths. Where two fragments meet, a constant is per site, and is to be multiplied by both coverages. The adsorbate's atoms vibrate harmonically on a rigid slab, with imaginary modes and those under 50 cm⁻¹ raised to that, which understates the entropy of what is loosely bound.", "°C": [200, 300, 400], "forward": {"rev-vdW-DF2_zero_point_change_to_the_top_eV": -0.02, "rev-vdW-DF2_prefactor_over_the_top_at_300_°C_per_s": "2.5e+12", "log10_rate_constant_per_s": {"rev-vdW-DF2": [7.0, 8.0, 8.7], "r²SCAN+rVV10": [6.5, 7.5, 8.3], "optB88-vdW": [6.8, 7.8, 8.5], "RPBE": [5.6, 6.8, 7.6], "range": [1.4, 1.2, 1.1], "range_without_RPBE": [0.5, 0.5, 0.4]}}, "backward": {"rev-vdW-DF2_zero_point_change_to_the_top_eV": -0.01, "rev-vdW-DF2_prefactor_over_the_top_at_300_°C_per_s": "4.8e+12", "log10_rate_constant_per_s": {"rev-vdW-DF2": [1.9, 3.8, 5.1], "r²SCAN+rVV10": [0.8, 2.9, 4.3], "optB88-vdW": [2.1, 3.9, 5.2], "RPBE": [2.4, 4.2, 5.5], "range": [1.6, 1.3, 1.2], "range_without_RPBE": [1.3, 1.0, 0.9]}}}, "in_rev-vdW-DF2": {"apart": {"SiHBr*": "Si to 2 Mo", "Br*": "Br to 2 Mo", "SiH*": "Si to 2 Mo and 1 Si"}, "along_the_path": {"before": {"eV_against_the_top_on_the_structures_mesh": -0.49, "parting_Si1–Br3_Å": 2.29, "bonded": "Si to 2 Mo"}, "top": {"eV_against_the_top_on_the_structures_mesh": 0.0, "parting_Si1–Br3_Å": 2.69, "bonded": "Si to 2 Mo and 1 Si; Br to 1 Si"}, "after": {"eV_against_the_top_on_the_structures_mesh": -0.96, "parting_Si1–Br3_Å": 4.29, "bonded": "Si to 2 Mo and 1 Si; Br to 2 Mo"}}, "at_the_top": {"bonds_to_the_slab_Å": {"Si1–Mo(s)": [2.47, 2.47], "Si1–Si(s)": [2.79], "Br3–Si(s)": [2.84]}, "own_bonds_Å": {"Si1–H2": 1.5, "Si1–Br3": 2.69}, "bader_charge_e": -0.37, "bader_charges_e": {"Si1": 0.76, "H2": -0.61, "Br3": -0.52}, "work_function_eV": {"clean": 4.92, "with_it": 4.95}, "d_band_centre_of_the_bonded_atoms_when_clean_eV": -0.32, "largest_move_of_a_slab_atom_Å": 0.18, "wavenumbers_cm-1": "89i 49 88 147 221 331 448 606 2094", "structure_Å": "Si1 0.00 0.00 1.09; H2 -0.16 0.15 2.57; Br3 1.93 -1.79 1.65; Si(s) 1.31 -1.21 -1.07; Mo(s) 0.51 1.43 -0.86; Mo(s) -1.39 -0.62 -0.86"}}, "run_times": ["a search for a fragment's poses with the learned potential PET-MAD (57 atoms): 147 s on 16 vCPUs (AMD EPYC).", "a search for a step's saddles with the learned potential PET-MAD (57 atoms): 590 s on 16 vCPUs (AMD EPYC).", "rev-vdW-DF2 search for a saddle and its ends in our DFT code, with the learned potential PET-MAD choosing the steps (57 atoms): 513 s on 16 vCPUs (Intel Xeon).", "rev-vdW-DF2 relaxation of a slab in our DFT code (54 atoms): 20 s on 16 vCPUs (AMD EPYC).", "rev-vdW-DF2 single point on a slab in our DFT code, with a search for lower electronic states, 3 runs (54 to 57 atoms): 14 to 130 s each on 16 vCPUs (AMD EPYC, Intel Xeon).", "r²SCAN+rVV10 single point on a slab in our DFT code, with a search for lower electronic states, 2 runs (54 to 57 atoms): 105 to 116 s each on 16 vCPUs (Intel Xeon).", "optB88-vdW single point on a slab in our DFT code, with a search for lower electronic states, 2 runs (54 to 57 atoms): 19 to 31 s each on 16 vCPUs (AMD EPYC).", "RPBE single point on a slab in our DFT code, with a search for lower electronic states, 2 runs (54 to 57 atoms): 16 to 47 s each on 16 vCPUs (AMD EPYC, Intel Xeon).", "searches for saddles and their ends with a learned potential, and not DFT (57 atoms): 13 s on one shared H100.", "rev-vdW-DF2 force constants of an adsorbate by finite differences in our DFT code (57 atoms): 397 s on 16 vCPUs (Intel Xeon)."]}